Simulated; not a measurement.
{"formula": "YbPS3", "space_group": "P2_1/c", "property": "orbital make-up of the electronic states", "method": {"name": "r²SCAN, with Löwdin's projections of the states", "program": "our DFT code", "known_error": "In our tests on 61 crystals, our DFT code and VASP agreed within 0.05 eV on a centre and 1 point on a share nine times in ten, but another choice of orbitals often changes a share by 10 to 60% of itself, and typically moves a centre by 0.1 eV, or by 0.3 for an early metal's d and 0.7 for a metal's p."}, "notes": ["Our DFT code projects the states on free atoms' orbitals, made orthogonal by Löwdin's method, and our own script averages over energy, so counts and shares are approximate.", "A shell's centre is the mean energy of the middle 80% of its filled states, over all its element's atoms, and its marks are the means around their 10% and 90% points. Its count includes its share of the bonds, so a formally empty shell has one too.", "Energies are from the valence-band top, and states are counted down to −12 eV, or −17 for Yb 5d, P 3p and S 3p. A shell may have gaps between its marks, so its centre is a mean and needn't be a level. Weight in a distant band can pull a mark far out, and the centre too.", "The shares of the highest filled and the lowest empty state are means over any states that are degenerate with them. Those within 0.3 eV can differ, since a flatter band nearby can outweigh that state.", "The rest of the states lies in shells that aren't named, such as most elements' outer s, or in no orbital, as between the atoms. Most metals' empty p shells aren't projected on, so their neighbours' counts and shares take in part of that weight.", "The d shell of Yb is wide enough to take in part of the neighbours' states, so its weight in the filled states can be too high.", "These states are calculated without spin–orbit coupling, which would split Yb 4f, and could mix or swap the make-up of the band edges.", "The remaining notes are on the crystal's structure and ground state.", "r²SCAN binds trivalent Yb too weakly, by about 0.6 eV for each Yb atom beyond its usual error, and divalent YbCl₂ by 0.4, in our tests against measurement.", "r²SCAN puts ytterbium's filled 4f states too high, so the real gap may be much wider than r²SCAN's.", "With spin–orbit coupling a gap in r²SCAN is usually too narrow, so it needn't be nearer the real one than the gap without."], "values": {"filled_shells": {"Yb 5d": {"electrons_per_atom": 1.3, "centre_eV": null, "lower_mark_eV": null, "upper_mark_eV": -3.2}, "Yb 4f": {"electrons_per_atom": 13.9, "centre_eV": -0.06, "lower_mark_eV": -0.1, "upper_mark_eV": 0.0}, "P 3p": {"electrons_per_atom": 2.8, "centre_eV": null, "lower_mark_eV": null, "upper_mark_eV": -5.0}, "S 3p": {"electrons_per_atom": 4.5, "centre_eV": -4.76, "lower_mark_eV": -7.8, "upper_mark_eV": -3.2}}, "shares_within_0.3_eV_of_the_valence_band_top_percent": {"Yb 4f": 99, "S 3p": 1}, "shares_within_0.3_eV_of_the_conduction_band_bottom_percent": {"S 3p": 30, "Yb 5d": 19, "P 3p": 13, "Yb 4f": 4, "the rest": 34}, "shares_of_the_highest_filled_state_percent": {"Yb 4f": 98, "S 3p": 1}, "shares_of_the_lowest_empty_state_percent": {"S 3p": 33, "Yb 5d": 19, "P 3p": 6, "Yb 4f": 4, "the rest": 37}}, "structure": {"cell": {"a": 6.497, "b": 7.245, "c": 11.02, "beta": 123.9}, "sites": [["Yb", "4e", 0.2098, 0.1217, 0.2522], ["P", "4e", 0.1383, 0.6088, 0.066], ["S", "4e", 0.078, 0.1895, 0.932], ["S", "4e", 0.2762, 0.6918, 0.9487], ["S", "4e", 0.39, 0.0113, 0.76]], "relaxed_in": "r²SCAN", "starting_structure": "a calculated one from the Open Quantum Materials Database"}, "ground_state": {"method": "r²SCAN", "program": "our DFT code", "energy_above_hull_meV_per_atom": 0, "magnetic_order": "none"}, "notes_on_the_results": {"notes": ["Part of Yb 5d lies far down, among the s bands, which pull its lower mark down to −15.2 eV, and can pull its centre too, which comes out at −6.61 eV, so neither is given as a value.", "Part of P 3p lies far down, among the s bands, which pull its lower mark down to −15.3 eV, and can pull its centre too, which comes out at −9.27 eV, so neither is given as a value."]}, "run_times": {"this_property": ["Our DFT code, r²SCAN single point with density of states (20 atoms, 80 k-points, 432-point k-mesh for the density of states): 1.7 min on 16 vCPUs (Intel Xeon)."]}}